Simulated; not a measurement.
{"property": "charge levels of a point defect", "host": "β-Ga₂O₃", "formula": "Ga2O3", "space_group": "C2/m", "defect": "a vacancy of Ga", "symbol": "v_Ga", "method": "The defects' values and the gaps are calculated by DFT, and not measured. The main ones are the hybrid HSE06's, with PBE0's and r²SCAN's beside them where those were obtained. The program is the DFT code, a plane-wave PAW code, at 420 eV, with one mean-value k-point in each supercell. In every functional the cell is held at r²SCAN's lattice, and the host's sites and the distances between them are r²SCAN's. At each charge r²SCAN relaxed many starts in the small cell (sites, bonds made or broken, spins and random moves), and the best of those in the main cell. HSE06 then relaxed the best few at the charges that might be stable, with further starts where a carrier might settle on one atom. PBE0, whose gap is wider, relaxed HSE06's lowest states again. Charged cells have Kumagai and Oba's correction (Phys. Rev. B 89, 195205), by our own code, with the static permittivity. Band edges are the perfect crystal's in the same functional, a hybrid's from a coarse mesh plus r²SCAN's change to a fine one, and they aren't shifted to the measured gap. As a check of the size, r²SCAN's lowest structures were relaxed again in the large cell. There is no spin–orbit coupling, dispersion term or vibrational energy. Each run's spin is collinear and fixed. Open shells with no net spin were tried only on dangling bonds in a covalent crystal, or where some moments had turned over by themselves. Holes on separate anions were mostly tried only with parallel spins, so their net spin is undecided.", "known_error": "Against 60 measured levels of pairs, most of them in Si and none a deep one in an oxide, this method's HSE06 missed by 0.09 eV on average and by at most 0.42, so close levels or spins may be in the wrong order, and 14 of the 60 came out metastable or at or beyond a band's edge. Against 18 measured binding energies HSE06 missed by 0.21 eV on average and by at most 0.74, nearly always binding too strongly. Other functionals' values weren't checked against measurements. Levels in wide-gap oxides and nitrides are probably less sure, since they move with the share of exact exchange. The large cell moved about 95% of r²SCAN's levels and bindings by 0.09 eV or less, though it tends to move a layered host's further. Searching 61 defects again, with three times the random moves, found a lower state in HSE06 for 5 of them, by 0.2 to 0.5 eV, and at 7 of 183 stable charges.", "definitions": "Each charge has the lowest sites, shape and spin that were found for it, so a level may join states on unlike sites. Levels are thermodynamic. Stable charges, structures and unlabelled values are HSE06's. A level at or just beyond an edge is of a localised state, and may lie inside the real gap, above all where HSE06's is too narrow. Another functional's values are for the same charges, from its own valence band, and may lie outside its own gap. They're left out where no such state was obtained in it, or its lowest isn't counted. A state isn't counted if a carrier has over 30% of its weight spread on the far half of the atoms, so shallow, hydrogen-like levels are missing, and such a donor or acceptor shows as charged across the gap. Nor is one in which the host breaks down at an extreme charge, by joining its anions with more holes than the parts bring or by further atoms leaving their sites, though most that have a milder charge's shape do count, as do most pairs with v_O at +2. Such states weren't searched in full. A state's energy is its cell's less the perfect cell's, with its electrons exchanged at the valence band's top and no reservoir for its atoms. Its nearest atoms are in Å from its middle. An atom's moment is the spin in its share of the cell, which can be a neighbour's dangling bond's. A small v is a vacancy.", "notes_with_values_in_HSE06_unless_they_name_another_method": ["Some of these results are doubtful; see the notes after them."], "band_gap_eV": {"HSE06": 4.18, "PBE0": 4.9, "r2SCAN": 3.03}, "stable_charges_in_HSE06": [2, 1, -1, -2, -3], "charge_transition_levels": [{"transition": "(+2/+1)", "above_valence_band_eV": {"HSE06": 0.36, "PBE0": 0.74}, "below_conduction_band_in_HSE06_eV": 3.83}, {"transition": "(+1/-1)", "above_valence_band_eV": {"HSE06": 1.54, "PBE0": 1.92, "r2SCAN": 0.55, "r2SCAN_in_the_large_cell": 0.54}, "below_conduction_band_in_HSE06_eV": 2.64}, {"transition": "(-1/-2)", "above_valence_band_eV": {"HSE06": 2.06, "PBE0": 2.47, "r2SCAN": 1.3, "r2SCAN_in_the_large_cell": 1.28}, "below_conduction_band_in_HSE06_eV": 2.12}, {"transition": "(-2/-3)", "above_valence_band_eV": {"HSE06": 2.13, "PBE0": 2.52, "r2SCAN": 1.25, "r2SCAN_in_the_large_cell": 1.3}, "below_conduction_band_in_HSE06_eV": 2.05}], "levels_of_metastable_charges_between": [{"transition": "(+1/0)", "above_valence_band_eV": {"HSE06": 1.69, "PBE0": 2.08, "r2SCAN": 0.66, "r2SCAN_in_the_large_cell": 0.64}, "below_conduction_band_in_HSE06_eV": 2.49}, {"transition": "(0/-1)", "above_valence_band_eV": {"HSE06": 1.39, "PBE0": 1.76, "r2SCAN": 0.44, "r2SCAN_in_the_large_cell": 0.44}, "below_conduction_band_in_HSE06_eV": 2.8}], "states": [{"method": "HSE06", "charge": 2, "stable_for_fermi_levels_eV": [0.0, 0.36], "net_spin_μB": 3, "structure": "One Ga lies between the sites, with 6 O at 1.85 to 2.22 Å. A 4-fold site of Ga is empty, 1.89 Å from the Ga. A 4-fold site of Ga is empty, 1.72 Å from the Ga. The two empty sites are 3.61 Å apart. Of the host's other atoms, these have drawn together: O–O from 2.95 to 1.30 Å. Of the host's other atoms, these have drawn apart: O–Ga from 1.94 to 2.97 Å and O–Ga from 1.94 to 2.84 Å. Its largest moments, in μB, are 0.95 on O, 0.62 on O, 0.50 on O, 0.48 on O and 0.35 on O.", "energy_eV": {"HSE06": 3790.93}, "of_which_Kumagai_Oba_correction_eV": 0.2, "nearest_atoms": ["Ga -0.01 0.00 0.07", "O -0.71 -0.51 -2.80", "O -0.25 -1.19 -1.80", "O 1.14 0.00 3.37", "O -0.35 -1.51 1.09", "O 0.28 1.53 -1.12", "O -0.29 1.56 1.15", "O 1.92 -0.10 0.08", "O -2.01 0.05 -0.20"], "next_state_found": {"method": "HSE06", "higher_by_eV": {"HSE06": 0.01}, "net_spin_μB": 1, "structure": "One Ga lies between the sites, with 6 O at 1.85 to 2.22 Å. A 4-fold site of Ga is empty, 1.88 Å from the Ga. A 4-fold site of Ga is empty, 1.73 Å from the Ga. The two empty sites are 3.61 Å apart. Of the host's other atoms, these have drawn together: O–O from 2.95 to 1.30 Å. Of the host's other atoms, these have drawn apart: O–Ga from 1.94 to 2.97 Å and O–Ga from 1.94 to 2.84 Å. Its largest moments, in μB, are 0.94 on O, 0.61 on O, -0.50 on O, -0.48 on O and 0.35 on O. With opposed moments it may be a broken-symmetry stand-in, in which case the true spin state and the gaps to other spins may differ."}}, {"method": "HSE06", "charge": 1, "stable_for_fermi_levels_eV": [0.36, 1.54], "net_spin_μB": 2, "structure": "One Ga lies between the sites, with 6 O at 1.88 to 2.41 Å. A 4-fold site of Ga is empty, 1.95 Å from the Ga. A 4-fold site of Ga is empty, 1.68 Å from the Ga. The two empty sites are 3.61 Å apart. Of the host's other atoms, these have drawn together: O–O from 2.95 to 1.30 Å. Of the host's other atoms, these have drawn apart: O–Ga from 1.94 to 2.92 Å and O–Ga from 1.94 to 2.89 Å. Its largest moments, in μB, are 0.94 on O, 0.58 on O and 0.39 on O.", "energy_eV": {"HSE06": 3791.289}, "of_which_Kumagai_Oba_correction_eV": -0.048, "nearest_atoms": ["Ga 0.00 0.11 0.10", "O -0.31 -1.23 -1.88", "O -0.77 -0.59 -2.90", "O -0.37 1.43 1.38", "O 0.35 1.40 -1.28", "O 1.19 -0.06 3.39", "O -0.33 -1.52 1.01", "O 1.96 -0.15 0.09", "O -2.02 0.01 -0.21"], "next_state_found": {"method": "HSE06", "higher_by_eV": {"HSE06": 1.37}, "net_spin_μB": 4, "structure": "One Ga lies between the sites, with 6 O at 1.93 to 2.00 Å. A 4-fold site of Ga is empty, 1.81 Å from the Ga. A 4-fold site of Ga is empty, 1.80 Å from the Ga. The two empty sites are 3.61 Å apart. Its largest moments, in μB, are 0.95 on O, 0.95 on O, 0.49 on O, 0.49 on O, 0.49 on O and 0.49 on O."}}, {"method": "HSE06", "charge": 0, "stable_for_fermi_levels_eV": null, "net_spin_μB": 1, "structure": "One Ga lies between the sites, with 6 O at 1.87 to 2.42 Å. A 4-fold site of Ga is empty, 1.98 Å from the Ga. A 4-fold site of Ga is empty, 1.64 Å from the Ga. The two empty sites are 3.61 Å apart. Of the host's other atoms, these have drawn together: O–O from 2.95 to 1.30 Å. Of the host's other atoms, these have drawn apart: O–Ga from 1.94 to 2.96 Å and O–Ga from 1.94 to 2.86 Å. Its largest moments, in μB, are 0.59 on O and 0.38 on O.", "energy_eV": {"HSE06": 3792.981}, "of_which_Kumagai_Oba_correction_eV": 0}, {"method": "HSE06", "charge": -1, "stable_for_fermi_levels_eV": [1.54, 2.06], "net_spin_μB": 2, "structure": "One Ga lies between the sites, with 6 O at 1.96 to 2.03 Å. A 4-fold site of Ga is empty, 1.80 Å from the Ga. A 4-fold site of Ga is empty, 1.80 Å from the Ga. The two empty sites are 3.61 Å apart. Its largest moments, in μB, are 0.93 on O and 0.93 on O.", "energy_eV": {"HSE06": 3794.367}, "of_which_Kumagai_Oba_correction_eV": 0.322, "nearest_atoms": ["Ga 0.00 0.00 0.00", "O 0.35 -1.42 -1.31", "O -0.36 1.42 1.31", "O 0.35 1.42 -1.31", "O -0.36 -1.42 1.31", "O 1.23 -0.01 3.51", "O -1.23 0.01 -3.51", "O 2.02 0.00 0.20", "O -2.02 0.00 -0.20"], "next_state_found": {"method": "HSE06", "higher_by_eV": {"HSE06": 0.55}, "net_spin_μB": 2, "structure": "One Ga lies between the sites, with 6 O at 1.87 to 2.16 Å. One Ga lies between the sites, with 6 O at 1.92 to 2.05 Å. A 4-fold site of Ga is empty, 2.01 Å from the Ga and 1.89 Å from the Ga. A 4-fold site of Ga is empty, 1.61 Å from the Ga and 4.55 Å from the Ga. A 4-fold site of Ga is empty, 4.66 Å from the Ga and 1.72 Å from the Ga. Those two atoms are 3.17 Å apart. Its largest moments, in μB, are 0.93 on O and 0.85 on O."}}, {"method": "HSE06", "charge": -2, "stable_for_fermi_levels_eV": [2.06, 2.13], "net_spin_μB": 1, "structure": "One Ga lies between the sites, with 6 O at 1.87 to 2.20 Å. One Ga lies between the sites, with 6 O at 1.92 to 2.05 Å. A 4-fold site of Ga is empty, 1.57 Å from the Ga and 4.54 Å from the Ga. A 4-fold site of Ga is empty, 2.06 Å from the Ga and 1.88 Å from the Ga. A 4-fold site of Ga is empty, 4.70 Å from the Ga and 1.73 Å from the Ga. Those two atoms are 3.21 Å apart. Its largest moments, in μB, are 0.93 on O.", "energy_eV": {"HSE06": 3796.43}, "of_which_Kumagai_Oba_correction_eV": 0.86, "nearest_atoms": ["Ga -0.24 -0.01 1.65", "Ga 0.56 0.01 -1.46", "O 0.22 -1.37 -0.01", "O 0.22 1.37 -0.01", "O -1.93 0.01 0.86", "O 0.94 -1.44 -2.66", "O 0.93 1.46 -2.66", "O -0.40 1.50 2.82", "O -0.41 -1.51 2.83", "O 1.61 -0.01 2.13", "O -1.43 0.00 -1.67", "O -0.64 0.02 -4.89", "O 2.59 0.00 -1.18", "O -2.93 0.00 4.02"], "next_state_found": {"method": "HSE06", "higher_by_eV": {"HSE06": 0.14}, "net_spin_μB": 1, "structure": "One Ga lies between the sites, with 6 O at 1.95 to 2.05 Å. A 4-fold site of Ga is empty, 1.81 Å from the Ga. A 4-fold site of Ga is empty, 1.80 Å from the Ga. The two empty sites are 3.61 Å apart. Its largest moments, in μB, are 0.92 on O."}}, {"method": "HSE06", "charge": -3, "stable_for_fermi_levels_eV": [2.13, 4.18], "net_spin_μB": 0, "structure": "One Ga lies between the sites, with 6 O at 1.93 to 2.02 Å. A 4-fold site of Ga is empty, 1.81 Å from the Ga. A 4-fold site of Ga is empty, 1.81 Å from the Ga. The two empty sites are 3.62 Å apart.", "energy_eV": {"HSE06": 3798.563}, "of_which_Kumagai_Oba_correction_eV": 1.75, "nearest_atoms": ["Ga 0.00 0.00 0.00", "O -0.29 -1.46 1.36", "O 0.29 1.46 -1.36", "O -0.29 1.46 1.36", "O 0.29 -1.46 -1.36", "O -1.80 0.01 -0.69", "O 1.80 -0.01 0.69", "O -2.83 -0.01 2.58", "O 2.83 0.01 -2.58"], "next_state_found": {"method": "HSE06", "higher_by_eV": {"HSE06": 0.24}, "net_spin_μB": 0, "structure": "One Ga lies between the sites, with 6 O at 1.87 to 2.20 Å. One Ga lies between the sites, with 6 O at 1.91 to 2.07 Å. A 4-fold site of Ga is empty, 1.58 Å from the Ga and 4.55 Å from the Ga. A 4-fold site of Ga is empty, 2.05 Å from the Ga and 1.90 Å from the Ga. A 4-fold site of Ga is empty, 4.70 Å from the Ga and 1.71 Å from the Ga. Those two atoms are 3.22 Å apart."}}], "search": {"charges_tried": [-5, -4, -3, -2, -1, 0, 1, 2], "r2SCAN_relaxations_in_the_small_cell": 533, "r2SCAN_relaxations_in_the_main_cell": 55, "HSE06_relaxations": 43}, "host_crystal": {"lattice": "relaxed in r²SCAN", "primitive_cell_Å": ["0.0000 3.0389 0.0000", "-1.3883 0.0000 5.6397", "6.1273 -1.5195 0.0024"], "atoms_Å": ["Ga 0.7000 0.0000 1.6630", "Ga 4.0390 1.5195 3.9792", "Ga 3.9246 0.0000 1.0480", "Ga 0.8144 1.5195 4.5941", "O 1.1667 0.0000 3.4363", "O 3.5723 1.5195 2.2059", "O 2.0360 0.0000 0.3591", "O 2.7030 1.5195 5.2830", "O 5.0319 0.0000 4.2674", "O -0.2929 1.5195 1.3748"], "static_permittivity_in_r2SCAN_xx_yy_zz": [10.2, 10.4, 12.2], "supercells": {"small": {"atoms": 80, "nearest_image_Å": 9.5}, "main": {"atoms": 170, "nearest_image_Å": 12.6, "matrix": [[-2, -2, -1], [-4, 1, 0], [1, -1, -2]], "k_point": [0.23, -0.188, -0.083]}, "large": {"atoms": 340, "nearest_image_Å": 16.3}}}, "notes_on_the_results": {"notes_with_values_in_HSE06_unless_they_name_another_method": ["v_Ga(+2) is metastable: in r²SCAN the same atoms are 1.02 eV lower as another defect, which isn't counted and wasn't itself searched. There: One O lies 0.50 Å from a 4-fold site of Ga, with 2 O at 1.31 to 1.42 Å. A 3-fold site of O is empty, 1.91 Å from the O. Of the host's other atoms, these have drawn together: Ga–O from 3.29 to 2.23 Å. Its largest moments, in μB, are 0.39 on O, 0.32 on O, 0.11 on O and 0.10 on O.", "v_Ga(+2) has another spin within 0.1 eV, so its spin is undecided.", "v_Ga(+2) has more bonds between the host's anions than at -3, so its further holes may be held by the rearranged host as much as by the defect.", "v_Ga(+1) is metastable: in r²SCAN the same atoms are 0.23 eV lower as another defect, which isn't counted and wasn't itself searched. There: One O lies 0.60 Å from a 4-fold site of Ga, with 1 O at 1.26 Å. A 3-fold site of O is empty, 1.71 Å from the O. Its largest moments, in μB, are 1.00 on O, 0.52 on O and 0.28 on O.", "v_Ga(+1) has more bonds between the host's anions than at -3, so its further holes may be held by the rearranged host as much as by the defect.", "v_Ga(-2) has more of the host's atoms off their sites than at -3, so its further carriers may be held by the rearranged host as much as by the defect.", "In r²SCAN, at some Fermi levels, the atoms of v_Ga are lower as another defect of charge +2, which isn't counted. There: One O lies 0.50 Å from a 4-fold site of Ga, with 2 O at 1.31 to 1.42 Å. A 3-fold site of O is empty, 1.91 Å from the O. Of the host's other atoms, these have drawn together: Ga–O from 3.29 to 2.23 Å. Its largest moments, in μB, are 0.39 on O, 0.32 on O, 0.11 on O and 0.10 on O.", "v_Ga(+2) has a state in which atoms of the host have joined or left their sites to take the further holes, which isn't counted. It would lie under the less positive charges for a Fermi level below 1.06 eV. The state that is given lies 0.71 eV above it.", "In HSE06 the host traps a hole by itself, 0.24 eV from the band's edge, so a further one that a defect holds no more than 0.05 eV deeper isn't counted."]}, "run_times": ["search of many r²SCAN relaxations, four at a time, in the small cell, 8 runs (79 atoms): 461 to 3,541 s each on 16 vCPUs (AMD EPYC).", "r²SCAN relaxation, in the main cell, 56 runs: 52 to 574 s each on 8 vCPUs (AMD EPYC).", "HSE06 band edges, in the primitive cell (10 atoms): 16 s on 32 vCPUs (AMD EPYC).", "r²SCAN band edges, in the primitive cell, 2 runs (10 atoms): 4 to 44 s each on 32 vCPUs (AMD EPYC).", "HSE06 relaxation, in the main cell, 44 runs: 6 to 23 s each on one H100.", "r²SCAN relaxation, in the large cell: 58 s on 32 vCPUs (AMD EPYC).", "r²SCAN relaxation, in the large cell, 6 runs: 6 to 14 s each on one H100.", "PBE0 relaxation, in the main cell, 7 runs: 6 to 12 s each on one H100.", "PBE0 band edges, in the primitive cell (10 atoms): 13 s on 32 vCPUs (AMD EPYC)."]}